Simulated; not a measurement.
{"formula": "K2SrCr2O8", "space_group": "R-3m", "property": "surface energy and band edges", "of": {"face": "(0 1 -1 2)", "termination": "O, with K at 0.30 Å beneath it as cut"}, "method": {"name": "r²SCAN on a slab, with HSE06 for the band edges that are marked so", "program": "dft", "known_error": "In our tests on ten faces, ionisation energies were on average 0.4 eV off in HSE06 and 0.8 in r²SCAN, and up to 1.1 and 1.7 too low (MgO), and seven faces' affinities 0.3 and 0.4 eV off on average, and up to 0.9 and 1.2; the surface energy is untested."}, "notes": ["The band edges are the crystal's own, and leave out the face's states in the gap.", "The cut breaks 18.3 K–O (2.63 to 2.95 Å) and 4.6 Sr–O (2.60 Å) bonds per nm², besides 4.6 Sr–O (3.26 Å) contacts, for the two new faces together.", "The slab is bare and stoichiometric. A learned potential (PET-OMat) chose its cut and starting positions, from which r²SCAN relaxed it, with its middle held. A reconstruction may have been missed.", "The remaining notes are on the crystal's structure and ground state.", "In a chromate or an alkali metal's vanadate, the gap in r²SCAN can be too wide, as four were by 15 to 23% in our tests."], "caution": "Some of these results are doubtful; see the notes after them.", "structure": {"cell": {"a": 5.641, "c": 21.055}, "sites": [["K", "6c", 0, 0, 0.1987], ["Sr", "3a", 0, 0, 0], ["Cr", "6c", 0, 0, 0.4011], ["O", "6c", 0, 0, 0.3238], ["O", "18h", 0.1591, 0.8409, 0.5735]], "relaxed_in": "r²SCAN", "starting_structure": "a calculated one from the Materials Cloud three-dimensional crystals database, as copied in the data set Massive Atomic Diversity", "slab": {"atoms": 65, "thickness_A": 22.2, "surface_cell": {"a": 5.64, "b": 7.74, "gamma": 90.0}}}, "values": {"surface_energy_J_per_m2": 0.41, "ionisation_energy_eV": 7.08, "electron_affinity_eV": 3.94, "ionisation_energy_hse06_eV": 7.81, "electron_affinity_hse06_eV": 3.52, "gap_at_face_eV": 2.57, "filled_surface_states_above_valence_top_eV": 0.57, "tensile_surface_stress_averaged_over_directions_N_per_m": 0.7, "outer_atoms_move_out_from_slab_middle_A": {"O": 0.08}}, "ground_state": {"method": "r²SCAN", "program": "dft", "energy_above_hull_meV_per_atom": 0, "magnetic_order": "none"}, "notes_on_the_results": {"notes": ["Relaxed in the learned potential, the crystal itself gains a little by distorting, which may have lowered this surface energy by up to 0.02 J/m²."]}, "run_times": {"this_property": ["The learned potential PET-OMat, first guess at the structure, which DFT may not use (13 atoms): 10 s on 4 vCPUs (Intel Xeon).", "The learned potential PET-OMat, screening and relaxations of candidate slabs, 3 runs (at most 128 atoms): from 3.8 min (1 face) to 14 min (14 faces) on 16 vCPUs, summing to 23 min.", "r²SCAN relaxation in a fixed cell (26 atoms, 9 k-points, cell with vacuum, 4 steps): 26 s on 4 vCPUs (AMD EPYC).", "r²SCAN relaxation in a fixed cell, 5 runs (9 k-points, cell with vacuum): from 47 s (39 atoms, 4 steps) to 6.6 min (65 atoms, 8 steps) on 16 vCPUs (AMD EPYC), summing to 18 min.", "r²SCAN single point, 7 runs: from 4 s (13 atoms, 4×4×4 k-mesh) to 66 s (39 atoms, 6 k-points, cell with vacuum) on 4 vCPUs, summing to 3.1 min.", "r²SCAN single point, 5 runs (cell with vacuum): from 19 s (39 atoms, 12 k-points) to 2.4 min (78 atoms, 8 k-points) on 16 vCPUs, summing to 5.5 min.", "r²SCAN single point with band energies, 3 runs (cell with vacuum): from 15 s (39 atoms, 16 k-points, bands at 12 k-points) to 3.9 min (78 atoms, 8 k-points, bands at 18 k-points) on 16 vCPUs (AMD EPYC), summing to 5.6 min.", "r²SCAN single point with band energies, 2 runs (13 atoms, bands at 1 k-point): 3 s (49 k-points) and 4 s (36 k-points) on 4 vCPUs (AMD EPYC).", "HSE06 single point with band energies (13 atoms, 36 k-points, bands at 2 k-points): 33 s on 16 vCPUs (Intel Xeon).", "HSE06 single point, 3 runs (cell with vacuum): from 94 s (26 atoms, 9 k-points) to 30 min (52 atoms, 9 k-points) on 16 vCPUs (AMD EPYC), summing to 36 min.", "Together these used 24 vCPU-hours.", "These runs were for 3 cuts of its faces together."]}}